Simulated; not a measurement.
{"material": "amorphous As₃₈Ge₂₇Se₃₅", "nominal_atomic_percent": {"As": 38.0, "Ge": 27.0, "Se": 35.0}, "how_its_cells_were_made": "A learned potential (a NEP) cooled 6 melts of about 100 atoms (starting temperature 1200 K) at 0.7 K/ps, under 0.3 GPa, and another, PET-MAD, annealed them. VASP, in r²SCAN+rVV10 without spin, then relaxed each glass's atoms and volume at 0 K. The melts were cooled under a load, which was chosen to bring six trial glasses near their measured densities. So fast a quench leaves more disorder than a real glass has, and the composition may really crystallise or unmix.", "cell": "Number 6 of 6. One cell's values scatter about the glass's.", "atoms_in_the_cell": {"As": 38, "Ge": 27, "Se": 35}, "structure": {"method": "A learned potential's quench, last relaxed in r²SCAN+rVV10 by our DFT code.", "cubic_cell_side_angstrom": 13.896, "positions_angstrom": {"As": [[12.37, 0.59, 13.32], [12.53, 1.4, 2.96], [2.32, 13.64, 3.16], [1.75, 8.37, 10.05], [1.16, 11.81, 11.55], [11.58, 3.38, 6.2], [6.3, 5.6, 0.94], [12.16, 9.64, 11.44], [2.58, 13.81, 0.7], [3.01, 6.77, 8.68], [11.03, 3.91, 0.63], [10.7, 2.85, 3.91], [11.36, 11.96, 11.78], [11.86, 5.43, 12.73], [8.32, 13.88, 11.41], [10.3, 9.03, 7.6], [4.43, 12.36, 2.95], [4.54, 4.24, 10.32], [1.56, 4.57, 6.33], [6.19, 9.74, 7.88], [13.11, 2.58, 0.77], [11.15, 8.37, 0.63], [13.19, 13.01, 10.46], [7.3, 1.0, 9.42], [4.34, 6.63, 2.23], [9.78, 6.7, 13.25], [1.49, 1.51, 11.22], [9.15, 11.79, 5.63], [12.1, 5.46, 2.34], [2.94, 13.45, 10.86], [8.06, 12.7, 1.79], [9.83, 12.61, 9.91], [10.32, 11.66, 1.66], [3.46, 11.48, 0.84], [13.11, 6.83, 0.51], [11.87, 5.74, 5.46], [0.32, 6.57, 5.63], [7.69, 13.15, 4.19]], "Ge": [[10.99, 11.24, 4.0], [10.33, 7.45, 2.92], [5.22, 7.75, 9.08], [11.08, 0.08, 1.44], [8.23, 10.84, 10.39], [4.14, 6.44, 12.52], [9.16, 2.73, 9.06], [4.34, 10.87, 6.67], [6.13, 9.25, 13.74], [9.4, 4.51, 7.22], [10.12, 1.82, 12.03], [9.99, 8.53, 11.7], [0.46, 12.95, 13.7], [12.18, 9.81, 9.01], [5.53, 8.55, 3.38], [9.17, 1.11, 4.78], [3.96, 10.34, 4.26], [3.38, 2.85, 12.03], [5.43, 6.39, 6.12], [5.07, 3.41, 0.8], [0.7, 11.76, 3.24], [6.48, 2.79, 10.87], [1.68, 2.38, 8.93], [11.56, 6.88, 7.64], [2.75, 13.09, 8.34], [0.63, 4.4, 2.64], [6.5, 3.54, 3.96]], "Se": [[8.53, 3.92, 11.29], [10.78, 5.51, 9.28], [1.1, 0.66, 7.43], [4.58, 4.62, 4.79], [2.74, 3.73, 0.3], [3.98, 2.8, 8.46], [8.9, 1.04, 1.18], [5.85, 7.85, 11.35], [8.6, 10.26, 12.7], [6.99, 7.78, 5.1], [1.15, 6.63, 3.43], [8.77, 8.58, 9.48], [7.49, 2.53, 5.83], [5.48, 1.71, 12.9], [2.23, 10.83, 7.81], [0.8, 3.02, 4.64], [1.79, 6.5, 11.54], [12.93, 11.93, 8.33], [13.78, 8.14, 8.36], [5.41, 1.9, 2.61], [3.39, 7.64, 6.39], [13.65, 11.08, 1.15], [0.25, 4.17, 8.34], [11.23, 1.84, 9.83], [7.9, 4.88, 2.58], [3.66, 8.15, 0.46], [10.06, 13.8, 6.66], [1.65, 9.78, 4.15], [7.21, 9.66, 2.17], [11.85, 9.03, 4.24], [4.67, 13.26, 6.93], [6.01, 11.24, 9.74], [12.88, 12.53, 4.73], [6.48, 5.88, 8.17], [5.25, 11.51, 13.19]]}}, "density": {"method": "The volume that VASP's r²SCAN+rVV10 gave after the learned potential's quench.", "known_error": "It was about 4% under the measured density in 32 chalcogenide glasses and films.", "g_per_cm3": 4.69}, "thermal_conductivity": {"method": "Calculated by the harmonic theory of Allen and Feldman, in r²SCAN+rVV10 without spin, by our plane-wave PAW DFT code. That relaxed the cell's atoms again at its volume, to 0.003 eV/Å, and found its force constants by perturbation theory, at 300 eV and Γ. They were interpolated to 4×4×4 wavevectors. The long-ranged forces of the Born charges are left out in this cell, where the filled and empty levels at that k-point, which may be a defect's, lie within 0.5 eV, and the levels there are smeared by 0.05 eV. A mode's diffusivity sums its couplings to the others by the heat flux, and we gave that sum's delta function a Gaussian's standard deviation of 0.45 meV, which is four spacings of the lower half of the modes. The modes have Bose–Einstein statistics, and the structure is frozen at every temperature. Anharmonicity, the long free paths of sound waves, any electrons' heat and a film's interfaces are left out.", "known_error": "It usually reads low, and it failed its check on changes. For about 35 chalcogenide glasses and films at room temperature, it gave a median of about 0.75 of the measured value, and 0.6 to 1.15 for eight in ten. Most bulk selenides read about 0.7, as did Ge₂Sb₂Te₅, the best-measured film, while one laboratory's films and two Te-rich glasses mostly read high. It followed the changes among bulk Ge–Ga–Se glasses, but among like tellurides it did worse than assuming none. Other temperatures are unchecked, and many such glasses soften or crystallise below 600 K.", "at_300_k_w_per_m_k": 0.167, "along_x_y_and_z_at_300_k_w_per_m_k": [0.147, 0.172, 0.183], "by_temperature_w_per_m_k": {"100 K": 0.149, "150 K": 0.16, "200 K": 0.164, "250 K": 0.166, "300 K": 0.167, "400 K": 0.169, "500 K": 0.169, "600 K": 0.17}}, "run_times": ["r²SCAN+rVV10 relaxation, perturbation theory and Allen–Feldman sums in our DFT code (100 atoms): 944 s on 16 vCPUs (AMD EPYC)."]}